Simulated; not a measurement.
{"formula": "BiSiSe3", "space_group": "R-3", "property": "self-trapping of a carrier as a small polaron", "of": {"carrier": "electron"}, "method": {"name": "r²SCAN+rVV10 supercell at one k-point, searched from several distortions in PBEsol, with the carrier's self-interaction avoided by taking its energy from an orbital of the distorted, neutral cell and its forces from a run with a twentieth of it, and corrected for the cell's size", "program": "VASP 6.6.1, with our DFT code for the permittivities, and pydefect 0.10.1 for the correction", "known_error": "In 34 cases in oxides and halides, of which only three were free holes, it agreed with measurement on whether a carrier traps itself."}, "notes": ["A starting distortion around a single atom was calculated for Bi, and for no other element.", "The values leave out spin–orbit coupling.", "The remaining notes are on the crystal's structure and ground state.", "The ground state's two gaps alone don't show whether spin–orbit coupling has inverted the bands.", "Without spin–orbit coupling, the gap in r²SCAN+rVV10 of a compound of Pb, Bi or Po can be far wider than the real one, as it is in PbTe and Bi₂Te₃.", "With spin–orbit coupling a gap in r²SCAN+rVV10 is usually too narrow, unless the bands are inverted, so it needn't be nearer the real one than the gap without."], "values": {"trapping_energy_eV": 0.0}, "structure": {"cell": {"a": 6.797, "c": 20.546}, "sites": [["Bi", "6c", 0, 0, 0.1671], ["Si", "6c", 0, 0, 0.4442], ["Se", "18f", 0.0018, 0.3207, 0.5908]], "relaxed_in": "r²SCAN+rVV10", "starting_structure": "a guess, made by putting other elements into another crystal's structure, and relaxing or resizing it with learned potentials"}, "ground_state": {"method": "r²SCAN+rVV10", "program": "our DFT code", "energy_above_hull_meV_per_atom": 0, "magnetic_order": "none"}, "notes_on_the_results": {"notes": ["The supercell has 50 atoms, and its images lie 10.4 Å apart. In that cell, at one mean-value k-point, away from Γ, VASP relaxed four starting distortions with PBEsol, and then with r²SCAN+rVV10 the lowest that stayed localised and the likeliest that didn't. In r²SCAN+rVV10, at that k-point, the undistorted cell's lowest empty orbital is 50% on Se, 43% on Bi and 7% on Si, counting only what lies within spheres about the atoms, which would miss much of it if it is s-like. The electron's level is the energy of the lowest empty orbital of the distorted, neutral cell.", "A localised electron is only metastable, and costs 0.08 eV more than a free one at the conduction-band bottom. So the trapping energy is given as 0, though that cost is within this method's error. Its level lies 0.64 eV below that edge, and the distortion costs 0.72 eV.", "The carrier is shared by two Bi, which close from 3.92 to 3.35 Å and hold 22% of its orbital each.", "These energies already include pydefect's correction for the cell's small size, mostly for the ions' polarisation beyond it. It lowers the electron's energy by 0.09 eV and deepens its level by 0.18 eV, but those parts depend on the supercell, and only the totals belong to the crystal. The correction uses a high-frequency permittivity of 6.6 to 11.1 by axis, and a static permittivity of 7 to 29 by axis."]}, "run_times": {"this_property": ["Our DFT code, r²SCAN single point, 2 runs (10 atoms): 10 s (50 k-points) and 22 s (196 k-points) on 4 vCPUs (Intel Xeon).", "Our DFT code, r²SCAN single point with band energies, 2 runs (10 atoms, 50 k-points): 9 s (bands at 3 k-points) and 19 s (bands at 36 k-points) on 4 vCPUs.", "Our DFT code, r²SCAN DFPT Γ-point phonons, permittivity and Born charges with their ground state (10 atoms, 98 k-points, further k-points of its own for the field's response): 97 s on 16 vCPUs (Intel Xeon).", "pydefect, finite-size charge corrections, 5 runs: 3 to 5 s each on 4 vCPUs (AMD EPYC), summing to 22 s."]}}